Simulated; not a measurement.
{"formula": "Ca5Al6O14", "space_group": "Cmc2_1", "property": "pair of antisites", "of": {"defect": "Al and Ca on each other's sites", "charge": 0}, "method": {"name": "r²SCAN supercell, relaxed in a fixed cell", "program": "dft", "known_error": "It wasn't checked against measurement; in seven tests a larger cell changed it by up to 0.34 eV, and may change it by more where the two atoms aren't neighbours or leave their sites."}, "notes": ["Two nearby atoms of unlike elements, from among Al and Ca, were exchanged in a supercell of 100 atoms that repeats every 11.0 Å, and all atoms were relaxed in the fixed cell.", "Only the neutral defect was calculated, though in a crystal with a gap a charged one may cost less.", "An element's sites are numbered in the order in which the structure lists them.", "The remaining notes are on the crystal's structure and ground state.", "The gap in r²SCAN is typically 20 to 30% too narrow, by our tests."], "values": {"energy_to_exchange_two_nearby_atoms_eV": 2.1}, "structure": {"cell": {"a": 11.265, "b": 10.978, "c": 10.284}, "sites": [["Ca", "4a", 0, 0.0246, 0], ["Ca", "8b", 0.1417, 0.3182, 0.0423], ["Ca", "8b", 0.1586, 0.3936, 0.4917], ["Al", "4a", 0, 0.201, 0.3018], ["Al", "4a", 0, 0.4988, 0.7784], ["Al", "8b", 0.1434, 0.1459, 0.7325], ["Al", "8b", 0.2442, 0.0985, 0.2657], ["O", "4a", 0, 0.1272, 0.6737], ["O", "4a", 0, 0.1987, 0.1328], ["O", "4a", 0, 0.3544, 0.3527], ["O", "4a", 0, 0.4929, 0.1093], ["O", "8b", 0.1271, 0.4358, 0.8562], ["O", "8b", 0.1263, 0.1317, 0.3702], ["O", "8b", 0.1593, 0.1488, 0.9015], ["O", "8b", 0.2152, 0.2766, 0.6656], ["O", "8b", 0.2261, 0.0249, 0.6565]], "relaxed_in": "r²SCAN", "starting_structure": "a measured one from the Crystallography Open Database"}, "ground_state": {"method": "r²SCAN", "program": "dft", "energy_above_hull_meV_per_atom": 0, "magnetic_order": "none"}, "notes_on_the_results": {"notes": ["The cheapest pair is Al2–Ca2 (3.72 Å), whose exchange takes 2.10 eV.", "The mean distance to the atoms that were nearest to each site goes from 1.77 to 2.20 Å with Ca on Al2's site (4 O, which end at 2.13 to 2.36 Å) and from 2.31 to 1.79 Å with Al on Ca2's site (4 O). The distances that shorten by 0.4 Å or more, to under 3.6 Å, are 4 Al–O from 2.31 to 1.79 Å, 1 Ca–O from 3.34 to 2.67 Å, 1 Ca–O from 3.16 to 2.74 Å, 1 Ca–O from 3.63 to 3.21 Å, 1 Al–Al from 3.70 to 3.24 Å, 1 Al–O from 4.06 to 3.46 Å and 5 more, which may include new bonds. Besides, 1 Al and 1 O move by 0.7 to 0.9 Å.", "The crystal's gap in r²SCAN is 4.99 eV, and the swap leaves 2.0 electrons in it, about 0.5 eV above the valence band. Further filled levels lie up to about 0.1 eV above the valence band.", "A learned potential (PET-OMat) gave DFT its first guesses, and found no other low minimum by pushing the atoms around this pair, leaving aside any in which it goes back. Also relaxed: Al4–Ca2 (3.53 Å), 0.70 eV higher; Al2–Ca2 (3.53 Å), 0.71 eV higher; Al4–Ca2 (3.25 Å), 0.73 eV higher; Al2–Ca3 (3.07 Å), 0.77 eV higher; Al4–Ca3 (3.02 Å), 1.01 eV higher. Further pairs were relaxed only with that potential, which puts Al4–Ca3 (3.42 Å), Al3–Ca3 (3.68 Å), Al4–Ca1 (3.90 Å) and 15 more higher, though it can misrank them."]}, "run_times": {"this_property": ["The learned potential PET-OMat, relaxations of a supercell with an antisite pair (100 atoms, 24 defect positions): 98 s on 16 vCPUs (Intel Xeon).", "r²SCAN relaxation in a fixed cell, 7 runs (100 atoms, 9 k-points): from 42 s (5 steps) to 54 s (6 steps) on 16 vCPUs (AMD EPYC), summing to 5.5 min.", "r²SCAN single point, 14 runs: from 17 s (50 atoms, 32 k-points) to 76 s (100 atoms, 9 k-points, spin-polarised) on 16 vCPUs (AMD EPYC), summing to 14 min.", "r²SCAN single point (50 atoms, 18 k-points): 28 s on 4 vCPUs (AMD EPYC).", "Together these used 5.7 vCPU-hours.", "Its runs, timed or not, include those on the perfect crystal."]}}